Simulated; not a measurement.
{"formula": "OsSi", "space_group": "P2_13", "property": "the gap in a hybrid whose exact exchange follows the crystal's screening at every distance", "method": {"name": "a range-separated dielectric-dependent hybrid, starting from the crystal as relaxed in r²SCAN", "program": "dft", "run_in": "DD-RSH-CAM with spin–orbit coupling", "in_general": "DD-RSH-CAM (Chen et al., 2018, Phys. Rev. Materials 2, 073803) has full exact exchange at short range, and at long range a share 1/ε∞, by r²SCAN. Elements beyond Ni bring spin–orbit coupling, except beside some lanthanides. Zero-point motion is omitted. On 37 semiconductors without O or Cu, at measured cells, its mean error was 0.16 eV, and plain HSE06's 0.22. Many oxides' gaps are 0.5 to 1 eV too wide. The DFT code gives the permittivity, the screening and the levels. Our own scripts fit the range, and find the band edges, taking levels between the k-mesh's points from a like hybrid of shorter range.", "caveats": ["Where a band edge is made of d levels whose shell isn't full, DD-RSH-CAM's gap can be far too wide: by 1 to 3 eV in the monoxides from MnO to NiO (Liu et al., 2020, J. Phys.: Condens. Matter 32, 015502). In our tests it is 0.7 eV too wide in TiO₂, whose shell is empty, and in LiCoO₂, whose cobalt has no moment, it is 6.5 eV where HSE06 gives 4.2."]}, "notes": ["The DFT code calculated the crystal as relaxed in r²SCAN, with no atom moved, and made its orbitals self-consistent in the dielectric-dependent hybrid DD-RSH-CAM. Here its share of exact exchange falls from 100% at short range to 4.8% at long range, and the rest is PBE's. The share is half way down when two electrons are 0.32 Å apart.", "The share at long range is the inverse of the electronic permittivity, which by perturbation theory in r²SCAN is 21.0.", "Where a band edge is made of d levels whose shell isn't full, DD-RSH-CAM's gap can be far too wide: by 1 to 3 eV in the monoxides from MnO to NiO (Liu et al., 2020, J. Phys.: Condens. Matter 32, 015502). In our tests it is 0.7 eV too wide in TiO₂, whose shell is empty, and in LiCoO₂, whose cobalt has no moment, it is 6.5 eV where HSE06 gives 4.2."], "structure": {"cell": {"a": 4.758}, "sites": [["Os", "4a", 0.1264, 0.1264, 0.1264], ["Si", "4a", 0.4145, 0.4145, 0.4145]], "relaxed_in": "r²SCAN", "starting_structure": "a measured one from the Crystallography Open Database"}, "values": {"band_gap_by_DD-RSH-CAM_in_eV": 0.52, "excess_of_the_least_direct_gap_over_the_band_gap_by_DD-RSH-CAM_in_eV": 0.07, "electronic_permittivity_by_r²SCAN": 21.02, "inverse_range_of_the_screening_in_Å⁻¹": 1.51}, "notes_on_the_results": {"notes": ["The inverse range, μ = 1.51 Å⁻¹, is fitted to the screening, as calculated at 460 wavevectors in the random-phase approximation on r²SCAN's bands.", "Band gap in DD-RSH-CAM, with spin–orbit coupling: 0.52 eV, indirect, from a point near k = (0.29, 0, 0) to a point near k = (0.41, 0, 0). At their nearest, the two edges' k-points lie 0.16 Å⁻¹ apart. The least direct gap is 0.58 eV, at a point near k = (0.35, 0, 0). Without the coupling the band gap is 0.88 eV. Here k is in the reciprocal axes of the conventional cell."]}, "run_times": {"this_calculation": ["r²SCAN DFPT permittivity and Born charges with their ground state (8 atoms, 432 k-points, 432-point k-mesh for the field's response in a reduced basis): 51 s on 16 vCPUs (AMD EPYC).", "RPA@r²SCAN dielectric matrix at one q-point with its ground state (8 atoms, 4 k-points, 967 empty bands, 150 eV screening cutoff): 5 s on 16 vCPUs (AMD EPYC).", "DD-RSH-CAM single point (8 atoms, 128 k-points): 15 s on 16 vCPUs (AMD EPYC).", "DD-RSH-CAM's screened stand-in single point with band energies (8 atoms, 128 k-points, bands at 3 k-points): 22 s on 16 vCPUs (AMD EPYC).", "DD-RSH-CAM+SOC single point (8 atoms, 128 k-points): 1.9 min on 16 vCPUs (Intel Xeon).", "DD-RSH-CAM's screened stand-in+SOC single point with band energies (8 atoms, 128 k-points, bands at 4 k-points): 2.3 min on 16 vCPUs (AMD EPYC).", "Together these used 92 vCPU-minutes."]}}